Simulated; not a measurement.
{"formula": "AgCu2AsS4", "space_group": "I-42m", "property": "infrared spectrum", "method": {"name": "r²SCAN, from the harmonic vibrations at Γ and the Born charges", "program": "dft", "known_error": "In our tests of r²SCAN on 200 measured infrared and Raman lines of 41 crystals, half of the frequencies were within 1.6% and nine in ten within 7%, soft ones worst, but no intensity was compared with a measurement."}, "notes": ["By symmetry, the optical modes are 2A1 + 2B1, seen in Raman spectra alone; 4B2 + 6E, seen in both Raman and infrared spectra; and A2, seen in neither.", "Only a few kinds of bond are examined in naming a mode's motion, so it may also stretch others.", "The lines are at their harmonic, transverse frequencies. Stability away from Γ wasn't calculated. Intensities are areas, averaged over directions and for a mole of the formula as it's written. A relative one has the largest as 100, and is null where symmetry forbids the line. Brackets give the direction of the field that is absorbed. Only the main shares of the kinetic energy are given.", "The remaining notes are on the crystal's structure and ground state.", "r²SCAN puts Cu's and Ag's filled d levels too high, so such a compound's gap is typically 0.6 to 1.1 eV too narrow, and can close."], "values": {"infrared_active_lines": 10, "strongest_line_cm-1": 340, "its_intensity_km_per_mol": 423, "total_intensity_km_per_mol": 1259, "highest_polar_longitudinal_frequency_cm-1": 357, "lines": [{"frequency_cm-1": 37, "symmetry": "E (⊥ c)", "relative_intensity": 0, "raman_active": true, "kinetic_energy": "Ag 49%, Cu 34%, S 17%"}, {"frequency_cm-1": 70, "symmetry": "B2 (∥ c)", "relative_intensity": 0, "raman_active": true, "kinetic_energy": "Ag 70%"}, {"frequency_cm-1": 77, "symmetry": "B1", "relative_intensity": null, "raman_active": true, "kinetic_energy": "Cu 92%"}, {"frequency_cm-1": 103, "symmetry": "E (⊥ c)", "relative_intensity": 5, "raman_active": true, "kinetic_energy": "Cu 69%, As 20%"}, {"frequency_cm-1": 143, "symmetry": "E (⊥ c)", "relative_intensity": 4, "raman_active": true, "kinetic_energy": "Cu 40%, As 23%, Ag 20%"}, {"frequency_cm-1": 154, "symmetry": "B2 (∥ c)", "relative_intensity": 6, "raman_active": true, "kinetic_energy": "Cu 61%, As 20%, S 18%", "motion": "stretches Cu–S"}, {"frequency_cm-1": 235, "symmetry": "E (⊥ c)", "relative_intensity": 59, "raman_active": true, "kinetic_energy": "S 80%", "motion": "stretches Cu–S"}, {"frequency_cm-1": 238, "symmetry": "B2 (∥ c)", "relative_intensity": 28, "raman_active": true, "kinetic_energy": "S 77%, As 17%"}, {"frequency_cm-1": 251, "symmetry": "E (⊥ c)", "relative_intensity": 19, "raman_active": true, "kinetic_energy": "S 77%, Cu 18%", "motion": "stretches Cu–S"}, {"frequency_cm-1": 263, "symmetry": "A1", "relative_intensity": null, "raman_active": true, "kinetic_energy": "S 100%"}, {"frequency_cm-1": 277, "symmetry": "A2", "relative_intensity": null, "raman_active": false, "kinetic_energy": "S 100%", "motion": "stretches Cu–S"}, {"frequency_cm-1": 294, "symmetry": "B1", "relative_intensity": null, "raman_active": true, "kinetic_energy": "S 92%", "motion": "stretches Cu–S"}, {"frequency_cm-1": 317, "symmetry": "A1", "relative_intensity": null, "raman_active": true, "kinetic_energy": "S 100%", "motion": "stretches As–S"}, {"frequency_cm-1": 340, "symmetry": "E (⊥ c)", "relative_intensity": 100, "raman_active": true, "kinetic_energy": "S 70%, As 30%", "motion": "stretches As–S"}, {"frequency_cm-1": 345, "symmetry": "B2 (∥ c)", "relative_intensity": 77, "raman_active": true, "kinetic_energy": "S 69%, As 31%", "motion": "stretches As–S"}]}, "structure": {"cell": {"a": 5.53, "c": 10.172}, "sites": [["Ag", "2a", 0, 0, 0], ["Cu", "4d", 0, 0.5, 0.25], ["As", "2b", 0, 0, 0.5], ["S", "8i", 0.2265, 0.2265, 0.3661]], "relaxed_in": "r²SCAN", "starting_structure": "a calculated one from the Alexandria database"}, "ground_state": {"method": "r²SCAN", "program": "dft", "energy_above_hull_meV_per_atom": 21, "magnetic_order": "none"}, "notes_on_the_results": {"notes": ["The Born charges, as means over directions and each element's atoms, are 1.05 for Ag, 0.86 for Cu, 2.78 for As and −1.39 for S. A line's dipole needn't follow from the mean Born charges, since their principal values run from −2.10 to −0.84 for S."]}, "run_times": {"this_property": ["r²SCAN DFPT Γ-point phonons, permittivity and Born charges with their ground state (8 atoms, 245 k-points, further k-points of its own for the field's response): 40 s on 16 vCPUs (AMD EPYC)."]}}